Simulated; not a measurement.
{"formula": "Ag", "space_group": "P6_3/mmc", "property": "dilute substitutional solute", "of": {"solute": "P"}, "method": {"name": "r²SCAN supercell, relaxed in a fixed cell and corrected for its strain", "program": "dft", "known_error": "In pure non-magnetic metals, plain r²SCAN missed 22 measured heats of solution by 0.13 eV on average and up to 0.5, 32 changes of volume by 0.6 Å³ and up to 3.8, with transition metals' the worst, and 18 bindings with a vacancy by 0.07 eV and up to 0.2, and all three heats at saturation were 0.3 to 0.7 eV too high."}, "notes": ["One atom of P took the place of one of Ag in a supercell of 48 atoms that repeats every 9.5 Å, and the atoms were relaxed in the fixed cell. Each of two unlike sites was calculated.", "An element's sites are numbered in the order in which the structure lists them."], "structure": {"cell": {"a": 2.9, "c": 9.504}, "sites": [["Ag", "2a", 0, 0, 0], ["Ag", "2c", "1/3", "2/3", 0.25]], "relaxed_in": "r²SCAN", "starting_structure": "a calculated one from the Materials Project"}, "values": {"replaces": "Ag", "site": ["Ag", "2c", "1/3", "2/3", 0.25], "heat_of_solution_from_its_element_eV": 0.68, "heat_of_solution_at_saturation_eV": 0.75, "change_of_volume_Å3_per_solute_atom": -1.6}, "ground_state": {"method": "r²SCAN", "program": "dft", "energy_above_hull_meV_per_atom": 0, "magnetic_order": "none"}, "notes_on_the_results": {"notes": ["Its heat of solution on Ag2 is 0.68 eV, counted from black P (space group Cmce; measured enthalpies usually start from red P or else from white P, which lies higher). The heat would be 0.68 eV on Ag1. At saturation the heat on Ag2 is 0.75 eV, with a chemical potential, counted from the element at 0 K, of −0.08 eV for P, in equilibrium with elemental Ag and solid Ag₃P₁₁ from the Materials Project. The higher the heat at saturation, the less dissolves.", "With the P on Ag2, relaxing moves the nearest atoms: 12 Ag by 0.01 Å inwards. The P stays on the site, and as nearest neighbours has 12 Ag at 2.89 Å. By the cell's stress and the host's bulk modulus, each atom of P would shrink the crystal by 1.6 Å³, or 9% of a mean atom's volume. This state has no moments, and no run started with one on the solute.", "On Ag1 the P would change the volume by −1.6 Å³, and has 12 Ag at 2.89 Å.", "No site between the atoms was calculated. Each cell was relaxed again after the P had been pushed 0.3 Å off its place, so that no symmetry could hold it. That gained no more than 0.02 eV. A lower form may still have been missed. Zero-point motion and the entropy of vibrations are left out."]}, "run_times": {"this_property": ["Choice of a supercell: 4 s on 16 vCPUs (AMD EPYC).", "r²SCAN single point (4 atoms, 2,592 k-points): 12 s on 4 vCPUs (AMD EPYC).", "r²SCAN single point, 2 runs (4 atoms, 2,592 k-points): 12 s each on 4 vCPUs (AMD EPYC).", "r²SCAN single point, 4 runs (48 atoms): from 39 s (3×3×3 k-mesh, spin-polarised) to 94 s (6×6×6 k-mesh) on 16 vCPUs (AMD EPYC), summing to 4.2 min.", "r²SCAN relaxation in a fixed cell, 6 runs (48 atoms, 3×3×3 k-mesh): from 24 s (4 steps) to 92 s (5 steps) on 16 vCPUs (AMD EPYC), summing to 5.1 min.", "Together these used 2.5 vCPU-hours.", "Its runs, timed or not, include those on the perfect crystal, but not any shared ones behind its elements' energies and its competing phases."]}}